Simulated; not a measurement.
{"formula": "Rh2CrGa", "space_group": "Fm-3m", "property": "optical response and colour of a metal", "method": {"name": "r²SCAN", "program": "dft", "known_error": "In our tests on 21 metals, its reflectance near 633 nm missed the measured one by 4 percentage points in the median, but by 19 to 28 in copper, TiN and AuAl₂, and in an earlier test by 38 in VN."}, "notes": ["The spectrum is that of independent particles, without local fields or spin–orbit coupling. The free electrons' damping isn't calculated, but taken as 0.1 eV. The transitions between bands are smeared by 0.1 eV, and their lifetimes, which would smooth peaks and dips, are left out.", "A reflectance is a flat surface's at normal incidence, and the colour is that of its mirror reflection in daylight. They and ε are means over polarisations. The film is free-standing and has that mean ε, and the sunlight is AM1.5G. The sphere is far smaller than the wavelength, and a value for a range is a mean over photon energy.", "These are the figures of the magnetic order that is given, and can change much with that order. The plasma energy and colour can be far off if the moments are false. Its magnetic order, with its orbitals, has less symmetry than the structure, and so adds to any difference between polarisations. Domains, or warmth, would average that part out.", "The lowest plasmon is taken as the first energy at which ε₁ rises through zero with an ε₂ under 2, or under 5 if that zero is sharp. The strongest peak of energy loss can lie far higher. Over 8 eV ε₁ often grazes zero, so the plasmon can be many eV wide, and another zero could have counted. Its energy hasn't been tested against measurement.", "The remaining notes are on the crystal's structure and ground state.", "r²SCAN can give a metal moments that are too large, or that the real one lacks, and can choose the wrong order."], "values": {"unscreened_plasma_energy_of_free_electrons_eV": 2.21, "polarisation_of_plasmon_and_onset": "in the direction in which the crystal conducts best", "lowest_plasmon_eV": 14.1, "interband_onset_eV": null, "reflectance_percent": {"450 nm": 52, "550 nm": 55, "633 nm": 61, "650 nm": 62}, "permittivity_at_633_nm": {"ε1": -1.7, "ε2": 31}, "interband_ε2": {"0.5 eV": 26, "0.75 eV": 26, "1 eV": 34, "1.25 eV": 30, "1.5 eV": 34, "2 eV": 29, "3 eV": 13, "5 eV": 12}, "plasmonic_quality_−ε1/ε2_at_633_nm": 0.05, "colour_CIELAB": {"L*": 80, "a*": 1, "b*": 5, "C*": 5}, "sunlight_absorbed_by_an_opaque_piece_percent": 43, "daylight_through_a_10_nm_film_percent": 18, "width_of_hyperbolic_range_eV": null, "absorption_of_a_small_sphere_in_water_um2_per_um3": {"400 to 700 nm": 13, "700 to 1350 nm": 3.0}, "mean_interband_ε2_from_800_to_2500_nm": 30}, "structure": {"cell": {"a": 6.018}, "sites": [["Rh", "8c", 0.25, 0.25, 0.25], ["Cr", "4a", 0, 0, 0], ["Ga", "4b", 0.5, 0.5, 0.5]], "relaxed_in": "r²SCAN", "starting_structure": "a calculated one from the Open Quantum Materials Database"}, "ground_state": {"method": "r²SCAN", "program": "dft", "energy_above_hull_meV_per_atom": 0, "magnetic_order": "antiferromagnetic"}, "notes_on_the_results": {"notes": ["The free electrons' plasma energy is 2.21 eV (2.5 at 45° from c, 2.5 at 35° from a and 1.5 at 55° from a). The plasmon is given for light polarised in the direction in which the crystal conducts best. That polarisation's ε₁ first rises through zero at 0.52 eV, but with an ε₂ of 30 that is too damped to count as a plasmon. The lowest zero that is sharp, or has little loss, is the plasmon at 14.10 eV.", "Up to 8 eV, the mean ε₂ of the transitions between bands has local peaks of 39 at 1.7 eV and 18 at 3.6 eV. For light polarised in the direction in which the crystal conducts best, the ε₂ of the transitions between bands is already over 1 at 0.3 eV, the lowest energy that is looked at, so no onset is given. A clear window, in which it stays under 1 just above the plasmon, is looked for only where the plasmon lies under 5 eV.", "At 633 nm, by axis, ε is −8.6 + 36i at 55° from c, 1.7 + 28i at 35° from a and 1.7 + 28i at 45° from c. Depending on the polarisation, the reflectance runs from 58 to 67%, a contrast of 9 points.", "Between 0.5 and 5 eV, a small sphere of it in water absorbs with its most prominent peak at 2.92 eV, where its cross-section for each volume is 22 μm² per μm³ and ε is 1.1 + 12i for the polarisation that absorbs most. By 5 eV that cross-section has risen further, to 45. The sphere's plasmon needs ε₁ near −3.5 and a small ε₂.", "From 1.86 eV to 2.25 eV, ε₁ is negative for one polarisation and positive for another, and that is the widest of several such stretches. But to count as hyperbolic it has to be larger in size than ε₂ in both, and no such range is 0.05 eV wide. Within that stretch it comes nearest at 1.89 eV, where ε is −3.6 + 44i at 55° from a and 2.3 + 31i at 45° from c.", "The order of its spins splits polarisations that the structure makes alike, so its contrast between polarisations and any hyperbolic range may owe something to that order, and aren't given as values."]}, "run_times": {"this_property": ["r²SCAN single point with independent-particle optics (8 atoms, 864 k-points, 127 bands, k·p interpolation between the k-points, spin-polarised): 2.8 min on 4 vCPUs (AMD EPYC)."]}}